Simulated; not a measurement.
{"material": "amorphous Ge₃₁Te₅₀Se₁₉", "nominal_atomic_percent": {"Ge": 31.0, "Se": 19.0, "Te": 50.0}, "how_its_cells_were_made": "A learned potential (a NEP) cooled 6 melts of about 100 atoms (starting temperature 1200 K) at 0.7 K/ps, under 0.3 GPa, and another, PET-MAD, annealed them. VASP, in r²SCAN+rVV10 without spin, then relaxed each glass's atoms and volume at 0 K. The melts were cooled under a load, which was chosen to bring six trial glasses near their measured densities. So fast a quench leaves more disorder than a real glass has, and the composition may really crystallise or unmix.", "cell": "Number 6 of 6. One cell's values scatter about the glass's.", "atoms_in_the_cell": {"Ge": 31, "Se": 19, "Te": 50}, "structure": {"method": "A learned potential's quench, last relaxed in r²SCAN+rVV10 by our DFT code.", "cubic_cell_side_angstrom": 14.829, "positions_angstrom": {"Ge": [[3.97, 14.18, 3.56], [14.21, 11.31, 13.88], [6.36, 6.77, 14.35], [10.18, 9.3, 13.6], [10.0, 5.18, 12.63], [2.32, 7.79, 8.2], [5.64, 8.47, 11.05], [1.68, 12.71, 0.75], [5.5, 10.92, 7.9], [11.82, 13.67, 12.18], [8.92, 12.78, 6.55], [1.3, 2.52, 5.59], [10.19, 3.88, 7.15], [12.7, 1.46, 4.47], [6.55, 12.64, 3.21], [7.42, 11.05, 0.28], [8.47, 4.94, 4.11], [6.01, 14.35, 6.63], [4.96, 13.64, 14.49], [7.62, 5.87, 12.43], [2.34, 13.76, 11.99], [3.04, 0.57, 8.88], [10.84, 5.2, 10.29], [8.54, 14.04, 13.54], [8.4, 10.5, 5.79], [5.76, 5.28, 1.47], [11.32, 13.47, 6.31], [12.65, 2.46, 12.04], [9.54, 7.46, 6.38], [2.46, 5.75, 11.13], [11.89, 3.57, 1.12]], "Se": [[2.92, 14.74, 0.28], [9.12, 5.46, 8.71], [6.4, 10.54, 4.52], [7.82, 14.34, 4.98], [13.68, 0.32, 12.09], [4.06, 13.28, 5.88], [8.02, 11.78, 12.92], [10.3, 9.4, 4.92], [11.6, 0.99, 6.55], [4.95, 10.55, 10.3], [13.74, 9.32, 0.25], [12.73, 11.45, 12.04], [14.16, 13.14, 0.55], [7.25, 13.14, 8.32], [7.96, 7.88, 11.16], [4.81, 13.47, 12.17], [10.8, 14.09, 14.31], [8.7, 12.07, 1.97], [5.1, 11.46, 0.81]], "Te": [[13.92, 3.72, 4.87], [7.74, 3.48, 6.1], [11.92, 8.32, 7.76], [7.64, 9.22, 7.93], [11.61, 6.16, 1.66], [1.97, 11.0, 13.57], [4.07, 3.22, 1.54], [3.28, 9.29, 6.29], [0.74, 5.91, 7.38], [11.45, 10.05, 1.1], [12.6, 7.14, 10.2], [3.45, 4.84, 13.39], [8.18, 0.85, 11.56], [14.4, 4.08, 13.11], [4.93, 2.76, 4.15], [0.99, 7.78, 11.87], [10.46, 2.82, 13.74], [7.59, 7.36, 4.04], [10.75, 1.88, 2.76], [10.81, 10.72, 8.84], [10.94, 5.48, 4.86], [3.08, 4.42, 5.67], [4.4, 6.61, 9.46], [6.33, 4.13, 11.04], [8.0, 3.92, 1.77], [10.13, 13.78, 10.25], [2.89, 1.79, 11.18], [4.64, 8.47, 13.41], [0.84, 9.48, 9.5], [8.18, 8.5, 0.58], [6.97, 0.24, 0.61], [1.45, 3.82, 9.62], [1.71, 6.56, 0.01], [4.91, 6.8, 3.43], [11.57, 12.81, 3.87], [1.47, 8.43, 3.01], [6.4, 2.44, 13.35], [14.19, 14.22, 3.88], [14.19, 9.14, 4.52], [1.96, 5.62, 2.69], [12.95, 12.32, 8.04], [11.67, 6.91, 13.73], [0.73, 1.09, 7.68], [0.88, 10.65, 6.54], [1.72, 1.14, 3.46], [2.34, 11.99, 3.11], [2.75, 12.9, 9.38], [11.84, 2.89, 9.61], [5.2, 1.68, 7.81], [14.33, 2.78, 0.66]]}}, "density": {"method": "The volume that VASP's r²SCAN+rVV10 gave after the learned potential's quench.", "known_error": "It was about 4% under the measured density in 32 chalcogenide glasses and films.", "g_per_cm3": 5.16}, "thermal_conductivity": {"method": "Calculated by the harmonic theory of Allen and Feldman, in r²SCAN+rVV10 without spin, by our plane-wave PAW DFT code. That relaxed the cell's atoms again at its volume, to 0.003 eV/Å, and found its force constants by perturbation theory, at 300 eV and Γ. They were interpolated to 4×4×4 wavevectors, with the long-ranged forces of the Born charges. A mode's diffusivity sums its couplings to the others by the heat flux, and we gave that sum's delta function a Gaussian's standard deviation of 0.32 meV, which is four spacings of the lower half of the modes. The modes have Bose–Einstein statistics, and the structure is frozen at every temperature. Anharmonicity, the long free paths of sound waves, any electrons' heat and a film's interfaces are left out.", "known_error": "It usually reads low, and it failed its check on changes. For about 35 chalcogenide glasses and films at room temperature, it gave a median of about 0.75 of the measured value, and 0.6 to 1.15 for eight in ten. Most bulk selenides read about 0.7, as did Ge₂Sb₂Te₅, the best-measured film, while one laboratory's films and two Te-rich glasses mostly read high. It followed the changes among bulk Ge–Ga–Se glasses, but among like tellurides it did worse than assuming none. Other temperatures are unchecked, and many such glasses soften or crystallise below 600 K.", "at_300_k_w_per_m_k": 0.137, "along_x_y_and_z_at_300_k_w_per_m_k": [0.133, 0.142, 0.137], "by_temperature_w_per_m_k": {"100 K": 0.128, "150 K": 0.133, "200 K": 0.136, "250 K": 0.137, "300 K": 0.137, "400 K": 0.138, "500 K": 0.138, "600 K": 0.139}}, "dielectric_response": {"method": "Perturbation theory in r²SCAN+rVV10 by our DFT code, on one shifted k-point, with the ions' part from the harmonic modes at Γ. One soft mode can dominate that part in a cell.", "known_error": "These weren't checked against measurements, and defect levels in a quenched cell's gap can inflate them. In 99 chalcogenide cells the electronic constant was a median 6% above that of a method in VASP, and the static one 9%. In this cell, the program warned that the k-points may be too few for this response.", "electronic_dielectric_constant": 14.4, "static_dielectric_constant": 26.1, "mean_born_charges_e": {"Ge": 2.22, "Se": -1.77, "Te": -0.7}}, "run_times": ["r²SCAN+rVV10 relaxation, perturbation theory with a field and Allen–Feldman sums in our DFT code (100 atoms): 2,865 s on 16 vCPUs (AMD EPYC)."]}